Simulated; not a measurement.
{"formula": "Ba2Au3ZnBi4", "space_group": "P-4m2", "property": "orbital make-up of the electronic states", "method": {"name": "r²SCAN+rVV10, with Löwdin's projections of the states", "program": "our DFT code", "known_error": "In our tests on 61 crystals, our DFT code and VASP agreed within 0.05 eV on a centre and 1 point on a share nine times in ten, but another choice of orbitals often changes a share by 10 to 60% of itself, and typically moves a centre by 0.1 eV, or by 0.3 for an early metal's d and 0.7 for a metal's p."}, "notes": ["Our DFT code projects the states on free atoms' orbitals, made orthogonal by Löwdin's method, and our own script averages over energy, so counts and shares are approximate.", "A shell's centre is the mean energy of the middle 80% of its filled states, over all its element's atoms, and its marks are the means around their 10% and 90% points. Its count includes its share of the bonds, so a formally empty shell has one too.", "In our tests against measurement (in arXiv:1505.05245 and arXiv:2007.11150), r²SCAN put the d states of Zn and Cd 1.6 to 3.2 eV too high.", "Energies are from the Fermi level, and states are counted down to −12 eV, or −17 for Ba 5p, Zn 3d, Bi 6s and Bi 6p. A shell may have gaps between its marks, so its centre is a mean and needn't be a level. Weight in a distant band can pull a mark far out, and the centre too.", "Densities of states are of both spins, and are converged to about 5%, except beside narrow peaks and in dips. Those at the Fermi level are averaged over about 0.1 eV, so beside a steep edge they take in its tail.", "The rest of the states lies in shells that aren't named, such as most elements' outer s, or in no orbital, as between the atoms. Most metals' empty p shells aren't projected on, so their neighbours' counts and shares take in part of that weight.", "The empty d shell of Ba is projected on for the shares, and not for the counts.", "The d shell of Ba is wide enough to take in part of the neighbours' states, so its weight at the Fermi level can be too high.", "These states are calculated without spin–orbit coupling, which would split Au 5d, Ba 5p and Bi 6p."], "structure": {"cell": {"a": 5.013, "c": 11.327}, "sites": [["Ba", "2g", 0, 0.5, 0.2371], ["Au", "1a", 0, 0, 0], ["Au", "2g", 0, 0.5, 0.6318], ["Zn", "1b", 0.5, 0.5, 0], ["Bi", "1c", 0.5, 0.5, 0.5], ["Bi", "1d", 0, 0, 0.5], ["Bi", "2g", 0, 0.5, 0.8768]], "relaxed_in": "r²SCAN+rVV10", "starting_structure": "a calculated one from the Alexandria database"}, "values": {"filled_shells": {"Ba 5p": {"electrons_per_atom": 6.0, "centre_eV": -14.3, "lower_mark_eV": -14.4, "upper_mark_eV": -14.0}, "Au 5d": {"electrons_per_atom": 9.7, "centre_eV": -4.79, "lower_mark_eV": -5.6, "upper_mark_eV": -3.4}, "Zn 3d": {"electrons_per_atom": 10.0, "centre_eV": -7.75, "lower_mark_eV": -7.8, "upper_mark_eV": -7.7}, "Bi 6s": {"electrons_per_atom": 1.9, "centre_eV": -11.23, "lower_mark_eV": -12.3, "upper_mark_eV": -5.5}, "Bi 6p": {"electrons_per_atom": 3.9, "centre_eV": -3.07, "lower_mark_eV": -6.0, "upper_mark_eV": -0.7}}, "states_at_the_fermi_level_per_eV_per_atom": 0.21, "mean_states_per_eV_per_atom_in_ranges_from_the_fermi_level": {"−1.5 to 0 eV": 0.39, "−0.3 to 0 eV": 0.32, "0 to 0.3 eV": 0.25, "0 to 1.5 eV": 0.38}, "shares_at_the_fermi_level_percent": {"Bi 6p": 60, "Ba 5d": 13, "Au 5d": 10, "Bi 6s": 3, "the rest": 13}, "states_at_the_fermi_level_per_eV_per_atom_of_its_element": {"Ba 5d": 0.14, "Au 5d": 0.074, "Zn 3d": 0.005, "Bi 6s": 0.016, "Bi 6p": 0.32}}, "ground_state": {"method": "r²SCAN+rVV10", "program": "our DFT code", "energy_above_hull_meV_per_atom": 64, "magnetic_order": "none"}, "notes_on_the_results": {"notes": ["Within 1.5 eV of the Fermi level the density of states, per eV and atom and averaged over about 0.1 eV, is highest (0.69) at +1.25 eV. Within 1.5 eV of the Fermi level it is lowest (0.21) at +0.70 eV.", "The remaining notes are on the crystal's structure and ground state.", "Spin–orbit coupling takes the ground state's density of states at the Fermi level from 0.21 to 0.27 per eV per atom."]}, "run_times": {"this_property": ["Our DFT code, r²SCAN+rVV10 single point with density of states, 2 runs (10 atoms, 196 k-points, 1,014-point k-mesh for the density of states): 43 s each on 16 vCPUs (AMD EPYC).", "Of these, the runs added for the analysis of the shells (methods run: r²SCAN+rVV10) used 11 vCPU-minutes.", "Of these, the runs added for the analysis of the Fermi level (methods run: r²SCAN+rVV10) used 11 vCPU-minutes.", "A calculation may also rest on runs that weren't added for it."]}}